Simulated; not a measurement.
{"formula": "BaAu6Ga", "space_group": "R-3m", "property": "optical response and colour of a metal", "method": {"name": "r²SCAN", "program": "dft", "known_error": "In our tests on 21 metals, its reflectance near 633 nm missed the measured one by 4 percentage points in the median, but by 19 to 28 in copper, TiN and AuAl₂, and in an earlier test by 38 in VN."}, "notes": ["The spectrum is that of independent particles, without local fields or spin–orbit coupling. The free electrons' damping isn't calculated, but taken as 0.1 eV. The transitions between bands are smeared by 0.1 eV, and their lifetimes, which would smooth peaks and dips, are left out.", "A reflectance is a flat surface's at normal incidence, and the colour is that of its mirror reflection in daylight. They and ε are means over polarisations. The film is free-standing and has that mean ε, and the sunlight is AM1.5G. The sphere is far smaller than the wavelength, and a value for a range is a mean over photon energy.", "r²SCAN puts the filled d bands of Au too high, so any transitions from them begin too low, in a true metal by some tenths of an eV.", "The lowest plasmon is taken as the first energy at which ε₁ rises through zero with an ε₂ under 2, or under 5 if that zero is sharp."], "values": {"unscreened_plasma_energy_of_free_electrons_eV": 4.06, "least_unscreened_plasma_energy_over_polarisations_eV": 2.17, "polarisation_of_plasmon_and_onset": "across c", "lowest_plasmon_eV": null, "interband_onset_eV": null, "reflectance_percent": {"450 nm": 55, "550 nm": 60, "633 nm": 63, "650 nm": 63}, "permittivity_at_633_nm": {"ε1": -6.1, "ε2": 20}, "interband_ε2": {"0.5 eV": 79, "0.75 eV": 49, "1 eV": 32, "1.25 eV": 21, "1.5 eV": 20, "2 eV": 19, "3 eV": 9.0, "5 eV": 4.7}, "plasmonic_quality_−ε1/ε2_at_633_nm": 0.31, "colour_CIELAB": {"L*": 83, "a*": 0, "b*": 5, "C*": 5}, "sunlight_absorbed_by_an_opaque_piece_percent": 38, "daylight_through_a_10_nm_film_percent": 27, "width_of_hyperbolic_range_eV": 0.0, "absorption_of_a_small_sphere_in_water_um2_per_um3": {"400 to 700 nm": 21, "700 to 1350 nm": 5.0}, "mean_interband_ε2_from_800_to_2500_nm": 37}, "structure": {"cell": {"a": 6.914, "c": 13.107}, "sites": [["Ba", "3a", 0, 0, 0], ["Au", "18h", 0.1326, 0.8674, 0.2304], ["Ga", "3b", 0, 0, 0.5]], "relaxed_in": "r²SCAN", "starting_structure": "a calculated one from the Alexandria database"}, "ground_state": {"method": "r²SCAN", "program": "dft", "energy_above_hull_meV_per_atom": 48, "magnetic_order": "none"}, "notes_on_the_results": {"notes": ["The free electrons' plasma energy is 4.06 eV (4.7 across c and 2.2 along c). The plasmon is given for light polarised across c, where the crystal conducts best. That polarisation's ε₁ first rises through zero at 7.32 eV, but with an ε₂ of 2.9 that is too damped to count as a plasmon. With such a loss a zero counts only if its width is under a fifth of its energy, and this one's width is more than that energy. That polarisation has no plasmon up to 21 eV.", "Up to 8 eV, the mean ε₂ of the transitions between bands has a local peak of 79 at 0.5 eV. For light polarised across c, the ε₂ of the transitions between bands is already over 1 at 0.3 eV, the lowest energy that is looked at, so no onset is given.", "At 633 nm, by axis, ε is −13 + 18i across c and 8.0 + 23i along c. Depending on the polarisation, it reflects 69% across c and 52% along c, a contrast of 17 points.", "The absorption of a small sphere of it in water has no strong, clear peak between 0.5 and 5 eV, but rises to 83 μm² per μm³ by 5 eV. The sphere's plasmon needs ε₁ near −3.5 and a small ε₂.", "From 1.06 eV to 2.40 eV, ε₁ is negative for one polarisation and positive for another, and that is the widest of several such stretches. But to count as hyperbolic it has to be larger in size than ε₂ in both, and no such range is 0.05 eV wide. Within that stretch it comes nearest at 1.28 eV, where ε is −17 + 25i across c and 7.9 + 12i along c."]}, "run_times": {"this_property": ["r²SCAN single point with independent-particle optics (8 atoms, 400 k-points, 127 bands, k·p interpolation between the k-points): 73 s on 4 vCPUs (AMD EPYC)."]}}